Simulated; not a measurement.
{"formula": "AsPO4", "space_group": "P2_1/m", "property": "point defect", "of": {"defect": "O vacancy", "site": ["O", "4f", 0.1958, 0.5627, 0.2279]}, "method": {"name": "r²SCAN+rVV10 supercell at one k-point, searched from several starting structures in PBEsol, corrected for its size, and set against HSE06's band edges", "program": "VASP 6.6.1, with our DFT code for the band edges and the permittivity, and pydefect 0.10.1 for the correction", "known_error": "Seven anion vacancies' levels were 0.6 eV from measured ones on average; formation energies were 0.5 eV off for Schottky and Frenkel pairs, nearly all in halides, and a like calculation of neutral oxygen vacancies was 0.8 eV off."}, "notes": ["The remaining notes are on the crystal's structure and ground state.", "The gap in r²SCAN+rVV10 is typically 20 to 30% too narrow, by our tests."], "caution": "Some of these results are doubtful; see the notes after them.", "values": {"host_band_gap_eV": 6.14, "stable_charges": [2, 0], "further_charges_may_be_stable": true, "transition_levels": [{"charges": "+2/0", "above_valence_band_eV": 3.17, "below_conduction_band_eV": 2.97}], "formation_energy_with_fermi_level_at_valence_band_top_eV": {"+2": -4.86, "+1": -0.77, "0": 1.48}, "formation_energy_with_fermi_level_in_mid_gap_eV": null, "growth_for_these_energies": {"favours_the_defect": "most", "chemical_potentials_from_elements_at_0_K_eV": {"O": -2.53}, "in_equilibrium_with": ["elemental As", "solid P₂O₅ from the Materials Project"]}, "opposite_growth": {"chemical_potentials_from_elements_at_0_K_eV": {"O": -1.23}, "in_equilibrium_with": ["solid AsPO₅ from the Materials Project"], "adds_to_formation_energy_eV": 1.3}}, "structure": {"cell": {"a": 4.553, "b": 6.55, "c": 5.065, "beta": 92.39}, "sites": [["As", "2e", 0.2092, 0.25, 0.2105], ["P", "2e", 0.717, 0.25, 0.6139], ["O", "2e", 0.3774, 0.25, 0.5465], ["O", "2e", 0.8421, 0.25, 0.3291], ["O", "4f", 0.1958, 0.5627, 0.2279]], "relaxed_in": "r²SCAN+rVV10", "starting_structure": "a calculated one from the Open Quantum Materials Database"}, "ground_state": {"method": "r²SCAN+rVV10", "program": "our DFT code", "energy_above_hull_meV_per_atom": 23, "magnetic_order": "none"}, "notes_on_the_results": {"notes": ["By its imaginary polar vibration the perfect crystal would distort at 0 K, and these numbers are for the undistorted form.", "Charges from +2 to −4 were calculated, in a supercell of 72 atoms whose images lie 9.5 Å apart. There, at one mean-value k-point, away from Γ, VASP relaxed about 24 defect structures with PBEsol, and then, with r²SCAN+rVV10, the best at each charge that the defect held. A relaxation stops, often at its first step in the second functional, once it is predicted to gain under 4 meV more in the first or 8 meV in the second, and that gain is counted. One that runs out of steps may have up to 50 meV left. The size correction (after Kumagai and Oba) uses a static permittivity taken as 5 to over 200 by axis. In our DFT code's perturbation theory with r²SCAN a polar vibration is imaginary, at 76i cm⁻¹, so the crystal has no static permittivity of its own, and that vibration is taken as real and very soft. Of three sites it is on the one that is lowest at a charge of +2, by 0.72 and 3.01 eV in PBEsol. Its other charges were started only there, and on another site its levels may differ.", "Aligned by the mean electrostatic potential, HSE06's valence-band top lies 0.57 eV below r²SCAN+rVV10's, and its conduction-band bottom 0.45 eV above r²SCAN+rVV10's, whose gap is 5.11 eV with the supercell's settings. Unless it is said below, a deep level stays put while those edges move, so its depth changes by that edge's shift.", "The level (+2/0) takes more than one electron at once (negative U), and there the charge +1 lies 0.92 eV higher.", "At a charge of +2, one O atom nearby moves 1.1 Å towards the site, and then has 2 P at 1.60 to 1.65 Å, while one other O atom moves 0.6 Å away from the site. At a charge of 0, its nearest P (at first 1.51 Å away) moves about 0.2 Å inwards. At a charge of −4, one As atom nearby moves 1.3 Å towards the site, and then has 1 P at 2.19 Å and 1 As at 2.33 Å, while one other As atom moves 0.9 Å towards the site.", "At a charge of −2 it or the atoms near it can rearrange, but the best such structure that was found didn't come out stable: one As atom nearby moves 1.3 Å towards the site, and then has 1 O at 1.86 Å, while one other As atom moves 0.7 Å towards the site.", "At a charge of 0 at least one starting structure didn't settle, or rearranged the whole cell, and is left out. At a charge of −4 the defect has more electrons than its kind usually holds. The extra electrons may be trapped on the host's atoms beside it, and no run shows whether they would be lower if trapped far away.", "Where this defect's charge is +1, −2, −3 or −4, an atom has left its site, or a carrier lies some way off, so the defect has no clear centre. The size correction's point charge is then put at whichever of several places, among the defect's parts, makes the correction largest. One point charge describes so extended a defect only roughly, so those energies and their levels are less sure.", "A charge more negative than −2 would be unusual for this defect, and isn't counted. Whether a charge more negative than 0 is stable isn't known, since that turns on an energy that this method can't give.", "O₂ is taken as no richer than at 1000 K and 1 bar, and all else is at 0 K. With the Fermi level less than 2.43 eV above the valence-band top its energy is below zero, so it would form until it had pushed the Fermi level back.", "Only the nearest neighbours are listed, so longer bonds may be left out. HSE06 often makes so wide a gap too narrow, by a few tenths of an eV or, in the widest, by over 2 eV, so levels may lie further from one edge or both than is given, and one just inside the true gap may be missed. The edges' error also passes into the formation energies of charged states, and of those with a shallow or localised carrier.", "At +2 the search also started with the cation that has lost its O bonded to another anion nearby. The sites were compared without such starts, which only the reported one had. Where that left a charge with several likely forms, r²SCAN+rVV10 relaxed each, and chose among them. A lower form that none of the starts leads to isn't ruled out.", "At one or more charges, the potentials at the distant atoms, on which the correction for the supercell's size is aligned, disagree among themselves. So that correction is unusually uncertain there, and the values that it's likeliest to spoil aren't given.", "The remaining notes are on the crystal's structure and ground state.", "The crystal lies 23 meV per atom above another structure of this formula, a measured one (COD 9009805) in space group Pnma."]}, "run_times": {"this_property": ["Our DFT code, r²SCAN single point, 2 runs (12 atoms): 8 s (60 k-points) and 16 s (240 k-points) on 4 vCPUs (AMD EPYC).", "Our DFT code, r²SCAN single point with band energies (12 atoms, 60 k-points, bands at 132 k-points): 7 s on 16 vCPUs (AMD EPYC).", "Our DFT code, r²SCAN single point with band energies, 2 runs (12 atoms, 60 k-points): 9 s (bands at 18 k-points) and 11 s (bands at 19 k-points) on 4 vCPUs (AMD EPYC).", "Our DFT code, HSE06 single point with band energies (12 atoms, 45 k-points, bands at 10 k-points): 94 s on 16 vCPUs (Intel Xeon).", "Our DFT code, r²SCAN single point with band energies (12 atoms, 126 k-points, bands at 4 k-points): 7 s on 4 vCPUs (AMD EPYC).", "Our DFT code, r²SCAN DFPT Γ-point phonons, permittivity and Born charges with their ground state (12 atoms, 60 k-points, further k-points of its own for the field's response): 19 s on 16 vCPUs (AMD EPYC).", "pydefect, finite-size charge corrections, 30 runs: 4 to 10 s each on 4 vCPUs, summing to 3.0 min.", "Its runs, timed or not, include those on the perfect crystal, and any on an element, but not those behind its hull of competing phases."]}}